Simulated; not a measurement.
{"formula": "Sr3Mn2WO9", "space_group": "P-3m1", "property": "surface energy and work function", "of": {"face": "(1 0 -1 0)", "termination": "half a plane of O, with SrMnO at 0.81 Å, 2 O at 1.62 Å and SrWO at 2.40 Å beneath it as cut"}, "method": {"name": "r²SCAN on a slab", "program": "dft", "known_error": "In our r²SCAN tests on four faces of Fe and Ni, work functions were 0.25 to 1.0 eV too low, and Fe's mean surface energy matched measurement; other magnets' are untested."}, "notes": ["The slab was started in the crystal's magnetic order, and no other was tried at the face.", "The surface stress is rough: in our test on one face of a metal, it went from 0.8 to 1.9 N/m with the mesh and the thickness.", "The moments are sizes, for each element's outermost atoms, however deep those lie. Each is within a sphere whose radius is about 0.4 of its atom's shortest bond, so a change in that bond at the face changes the value by that alone.", "The cut leaves half of one plane on each side, and a face that ends in a whole plane can have very different values.", "The cut breaks 26.3 Sr–O (2.68 to 2.89 Å) and 10.5 Mn–O (1.93 to 2.06 Å) bonds per nm², for the two new faces together.", "The slab's atoms weren't shaken in DFT, so any distortion that orders the orbitals at the face may have been missed. In our tests with a U on six faces whose ions have a choice of orbitals, shaking lowered two surface energies, by 12 and 23%.", "The slab is bare and stoichiometric. A learned potential (PET-OMat) chose its cut and starting positions, from which r²SCAN relaxed it, with its middle held. A reconstruction may have been missed, and no other thickness was tried.", "The values leave out spin–orbit coupling.", "The remaining notes are on the crystal's structure and ground state.", "Without a U, r²SCAN can turn an insulating oxide or halide with moments into a metal.", "r²SCAN can give a metal moments that are too large, or that the real one lacks, and can choose the wrong order."], "caution": "The crystal's structure or ground state is in some doubt; see the notes after the results.", "values": {"surface_energy_J_per_m2": 1.23, "work_function_eV": 3.97, "tensile_surface_stress_averaged_over_directions_N_per_m": 0.4, "outer_atoms_move_out_from_slab_middle_A": {"O": -0.21}, "moment_within_spheres_of_topmost_atoms_μB": {"Mn": 2.96}, "their_moment_within_spheres_in_the_crystal_μB": {"Mn": 3.34}}, "structure": {"cell": {"a": 5.55, "c": 6.84}, "sites": [["Sr", "1a", 0, 0, 0], ["Sr", "2d", "1/3", "2/3", 0.3144], ["Mn", "2d", "1/3", "2/3", 0.8428], ["W", "1b", 0, 0, 0.5], ["O", "3e", 0.5, 0, 0], ["O", "6i", 0.1625, 0.8375, 0.6613]], "relaxed_in": "r²SCAN", "starting_structure": "a calculated one from the Alexandria database", "slab": {"atoms": 45, "thickness_A": 14.4, "surface_cell": {"a": 5.55, "b": 6.84, "gamma": 90.0}}}, "ground_state": {"method": "r²SCAN", "program": "dft", "energy_above_hull_meV_per_atom": 0, "magnetic_order": "ferromagnetic", "kind_of_order_is_decided_in_this_method": false}, "notes_on_the_results": {"notes": ["In r²SCAN+U (U = 1.7 eV on Mn and 3 eV on W) the crystal is a metal. Here it's relaxed and cut without the U, since our slabs can't be started from the orbitals that it fills with one. The slab's d or f electrons may still have settled in other orbitals than the crystal's, which isn't checked directly.", "The remaining notes are on the crystal's structure and ground state.", "The magnetic order is undecided, since the lowest states are too close to rank with confidence.", "The Mn ions lie on a symmetry axis and, by a rough count from the net moment, may have their d level partly filled, and no run started from a Jahn–Teller distortion that alternates from ion to ion. So r²SCAN could have missed a gap that needs such a distortion, or an order of the orbitals or charges."]}, "run_times": {"this_property": ["The learned potential PET-OMat, first guess at the structure, which DFT may not use (15 atoms): 9 s on 4 vCPUs (AMD EPYC).", "The learned potential PET-OMat, screening and relaxations of candidate slabs, 3 runs (at most 96 atoms): from 61 s (1 face) to 6.5 min (12 faces) on 16 vCPUs (AMD EPYC), summing to 12 min.", "r²SCAN relaxation in a fixed cell, 4 runs (spin-polarised, cell with vacuum): from 4.4 min (30 atoms, 49 k-points, 7 steps) to 36 min (60 atoms, 28 k-points, 8 steps) on 16 vCPUs, summing to 91 min.", "r²SCAN single point, 8 runs (spin-polarised): from 44 s (15 atoms, 10×10×10 k-mesh) to 16 min (60 atoms, 60 k-points, cell with vacuum) on 16 vCPUs, summing to 52 min.", "r²SCAN single point with band energies (60 atoms, 60 k-points, bands at 18 k-points, spin-polarised, cell with vacuum): 18 min on 16 vCPUs (AMD EPYC).", "Together these used 46 vCPU-hours.", "These runs were for 4 cuts of its faces together."]}}